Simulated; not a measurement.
{"formula": "BaSrGdNbO6", "space_group": "P-1", "property": "relaxed structure and formation energy", "method": {"name": "r²SCAN", "program": "dft", "known_error": "On oxides and halides in our tests, it missed measured formation enthalpies by 0.07 eV per atom and volumes by 1% on average. Its competing phases and elements may have used any of our builds. Put on one zero, their energies agreed within 0.13 meV per atom in nine of ten, but about one magnetic run in fifty ended in another state."}, "notes": ["A learned potential took the relaxation's first steps, and DFT finished it. No distortion of lower symmetry was looked for, except any that an order of spins or orbitals brings, so the crystal may be unstable against one.", "The hull is built from a list of measured and predicted phases of these elements, in the same method. Most of those were relaxed by a learned potential and then loosely by DFT, which in a few left the potential's cell as it was.", "In our tests the cohesive energies of 22 transition metals missed by 0.4 eV per atom on average, and a compound carries its elements' errors in proportion.", "A label such as Gd1 counts that element's sites, in the structure's order.", "The relaxed crystal is itself among the listed phases, one from the Materials Project.", "In a wide-gap oxide of Ti, V, Nb, Ta, Mo or W, the gap in r²SCAN is typically 0 to 15% below the measured edge of absorption, by our tests.", "r²SCAN can choose the wrong magnetic order, or give one to a crystal that really has none."], "caution": "Some of these results are doubtful; see the notes after them.", "structure": {"cell": {"a": 5.949, "b": 5.956, "c": 8.407, "alpha": 89.69, "beta": 89.77, "gamma": 89.71}, "sites": [["Ba", "2i", 0.0047, 0.516, 0.2502], ["Sr", "2i", 0.4972, 0.0245, 0.2492], ["Gd", "1a", 0, 0, 0], ["Gd", "1h", 0.5, 0.5, 0.5], ["Nb", "1b", 0, 0, 0.5], ["Nb", "1e", 0.5, 0.5, 0], ["O", "2i", 0.0729, 0.9865, 0.7327], ["O", "2i", 0.2066, 0.2605, 0.4759], ["O", "2i", 0.2366, 0.2965, 0.0197], ["O", "2i", 0.2619, 0.7967, 0.454], ["O", "2i", 0.3033, 0.7685, 0.0444], ["O", "2i", 0.4454, 0.5409, 0.7671]], "relaxed_in": "r²SCAN", "before_relaxation": {"source": "a calculated one from the Alexandria database", "space_group": "P-1", "cell": {"a": 6.003, "b": 6.019, "c": 8.495, "alpha": 89.73, "beta": 89.75, "gamma": 89.77}, "sites": [["Ba", "2i", 0.0052, 0.5183, 0.2501], ["Sr", "2i", 0.4965, 0.0264, 0.2492], ["Gd", "1a", 0, 0, 0], ["Gd", "1h", 0.5, 0.5, 0.5], ["Nb", "1b", 0, 0, 0.5], ["Nb", "1e", 0.5, 0.5, 0], ["O", "2i", 0.0751, 0.9888, 0.7339], ["O", "2i", 0.2071, 0.2624, 0.4743], ["O", "2i", 0.2344, 0.2961, 0.0205], ["O", "2i", 0.2642, 0.7965, 0.4534], ["O", "2i", 0.303, 0.7706, 0.0455], ["O", "2i", 0.4443, 0.5417, 0.7659]]}}, "values": {"formation_energy_eV_per_atom": -3.328, "energy_above_hull_meV_per_atom": 13, "cohesive_energy_eV_per_atom": 6.46, "band_gap_eV": 3.47, "gap_is_direct": true, "least_direct_gap_eV": 3.47, "density_g_per_cm3": 6.37, "volume_Å3_per_atom": 14.89, "magnetic_order": "ferromagnetic", "kind_of_order_is_decided_in_this_method": false, "net_moment_μB_per_formula_unit": 7.0, "dimensions_of_bonding": 3, "is_polar": false, "nearest_neighbours_Å": {"Nb–O": 1.99, "Gd–O": 2.27, "Sr–O": 2.56, "Ba–O": 2.71}, "neighbours": {"Ba": "10 O at 2.71 to 3.29 Å [2 more O at 3.48 to 3.53 Å]", "Sr": "12 O at 2.56 to 3.40 Å [distorted SrO₁₂ cuboctahedron]", "Gd1 and Gd2": "6 O at 2.27 to 2.30 Å [GdO₆ octahedron]", "Nb1 and Nb2": "6 O at 1.99 to 2.01 Å [NbO₆ octahedron]", "O1": "1 Nb at 2.01 Å, 1 Gd at 2.29 Å, 1 Sr at 2.56 Å and 2 Ba at 3.00 and 3.03 Å", "O2 and O3": "1 Nb at 1.99 Å, 1 Gd at 2.27 Å, 2 Ba at 2.71 to 2.94 Å and 1 Sr at 2.93 to 2.95 Å", "O4 and O5": "1 Nb at 2.01 Å, 1 Gd at 2.29 to 2.30 Å, 2 Sr (1 at 2.59 to 2.60 and 1 at 3.00 to 3.08 Å) and 1 Ba at 2.85 to 2.90 Å", "O6": "1 Nb at 2.00 Å, 1 Gd at 2.28 Å, 2 Sr at 2.62 and 3.39 Å and 2 Ba at 2.71 and 3.29 Å"}, "shortest_distances_of_other_pairs_Å": {"Sr–Nb": 3.51, "Sr–Gd": 3.54, "Ba–Gd": 3.56, "Ba–Nb": 3.58}, "lowest_mixture_of_other_formulas": [{"formula": "Ba2GdNbO6", "space_group": "I4/m", "share_of_atoms": 0.5, "formation_energy_eV_per_atom": -3.345, "structure_is_from": "the Materials Project"}, {"formula": "Sr2GdNbO6", "space_group": "P2_1/c", "share_of_atoms": 0.5, "formation_energy_eV_per_atom": -3.338, "structure_is_by_analogy": true}], "energy_above_that_mixture_meV_per_atom": 13}, "notes_on_the_results": {"notes": ["The lowest orders that were compared lie within 1 meV per magnetic atom of each other, so in this method the crystal would order only below about 10 K, if at all, unless other pairs of spins couple more strongly.", "Through its 10 O, Ba shares faces with 3 Sr, 2 Gd and 2 Nb, edges with 2 Ba, 1 Sr, 2 Gd and 2 Nb, and corners with 4 Ba and 6 Sr. Through its 12 O, Sr shares faces with 3 Ba, 2 Sr, 4 Gd and 4 Nb, an edge with 1 Ba, and corners with 6 Ba and 4 Sr. Through its 6 O, each Gd shares faces with 2 Ba and 4 Sr, edges with 2 Ba, and corners with 6 Nb. Through its 6 O, each Nb shares faces with 2 Ba and 4 Sr, edges with 2 Ba, and corners with 6 Gd.", "The formation energy is relative to bcc Ba, fcc Sr (ferromagnetic in r²SCAN, unlike the real metal; the moments lower that metal by about 8 meV per Sr atom), ferromagnetic hcp Gd, bcc Nb and O₂ molecules.", "Another structure of this formula, one from the Materials Project in space group P222, lies 3 meV per atom above the crystal, which counts as a tie, and has nearly the same volume.", "The magnetic order is undecided, since the lowest states are too close to rank with confidence.", "The gap depends on the order: in r²SCAN and on the same k-points, another state, with opposed spins and no net moment, has a gap that is 0.09 eV wider.", "The band gap is direct, at Γ. Both edges of the gap belong to the majority spin."]}, "run_times": {"relaxation_and_ground_state": ["The learned potential PET-OMat, first guess at the structure, which DFT may not use (20 atoms): 11 s on 4 vCPUs (AMD EPYC).", "r²SCAN single point, 18 runs (spin-polarised): from 10 s (20 atoms, 36 k-points, light settings) to 1.7 min (40 atoms, 70 k-points) on 16 vCPUs (Intel Xeon), summing to 12 min.", "r²SCAN relaxation (20 atoms, 36 k-points, spin-polarised, 5 steps): 39 s on 16 vCPUs (Intel Xeon).", "r²SCAN single point with band energies, 2 runs (20 atoms, 140 k-points, spin-polarised): 44 s (bands at 14 k-points) and 79 s (bands at 131 k-points) on 16 vCPUs (Intel Xeon).", "Together these used 3.9 vCPU-hours."]}}